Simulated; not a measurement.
{"formula": "CaSc2ZrO6", "space_group": "R3", "property": "band gap", "method": {"name": "HSE06, without phonons or spin–orbit coupling, but for the values that name the coupling", "program": "dft"}, "notes": ["HSE06's band edges were sought on its k-mesh, at points where the ground state's bands lie at or near their edges, and where its own levels pointed to a narrower gap. So a place that symmetry doesn't fix is usually taken from those bands, and is only rough.", "Coordinates of k are in the reciprocal axes of the conventional cell."], "structure": {"cell": {"a": 5.476, "c": 14.448}, "sites": [["Ca", "3a", 0, 0, 0], ["Sc", "3a", 0, 0, 0.2203], ["Sc", "3a", 0, 0, 0.7224], ["Zr", "3a", 0, 0, 0.5124], ["O", "9b", 0.0236, 0.3503, 0.7896], ["O", "9b", 0.0767, 0.7132, 0.2839]], "relaxed_in": "r²SCAN", "starting_structure": "a calculated one from the Alexandria database"}, "values": {"band_gap_eV": 6.13, "gap_type": "indirect", "valence_top_at": "zone-boundary point k = (0.5, 0, 0.5)", "conduction_bottom_at": "near k = (0.28, 0.36, 0)", "least_direct_gap_eV": 6.19, "least_direct_gap_at": "zone-boundary point k = (0.5, 0, 0.5)", "band_gap_with_spin_orbit_eV": 6.12}, "ground_state": {"method": "r²SCAN", "program": "dft", "energy_above_hull_meV_per_atom": 41, "band_gap_eV": 4.91, "magnetic_order": "none"}, "notes_on_the_results": {"notes": ["The gap with spin–orbit coupling is HSE06's, less the 0.01 eV that the coupling takes from the gap in r²SCAN on this structure."], "on_the_method": {"known_error": "In our tests on 19 crystals other than halides to which it gave over 6 eV, HSE06 missed the measured gap, mostly an edge of absorption, by 0.65 eV on average, and was usually too narrow."}}, "run_times": {"this_property": ["HSE06 single point with band energies (10 atoms, 50 k-points, bands at 3 k-points): 35 s on 16 vCPUs (Intel Xeon).", "r²SCAN+SOC single point with band energies (10 atoms, 98 k-points, with a search for the band edges over many further k-points): 10 s on 16 vCPUs (AMD EPYC).", "Together these used 12 vCPU-minutes.", "Of these, the runs added for a study of the band edges with spin–orbit coupling (methods run: r²SCAN+SOC) used 2.7 vCPU-minutes.", "A calculation may also rest on runs that weren't added for it."]}}